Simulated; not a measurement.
{"material": "amorphous Y₃₃Ti₂₈Si₂₀Ta₁₉ oxide", "family": "amorphous high-κ oxides", "design": {"base": "Y", "second": "Ti", "second_percent": 28, "third": "Si", "third_percent": 20, "fourth": "Ta", "fourth_percent": 19, "nitrogen": 0}, "nominal_atomic_percent": {"O": 65.87, "Si": 6.83, "Ta": 6.48, "Ti": 9.56, "Y": 11.26}, "method": "One cell of this glass, which learned potentials quenched from the melt and DFT then relaxed. One cell's values scatter about the glass's. Springs kept the hot anions from pairing. So fast a quench leaves more disorder than a real glass has, and the composition may really crystallise or unmix. VASP then calculated the cells in r²SCAN+rVV10 at one k-point, without spin. A cell counts as relaxed if no force is over 0.15 eV/Å. A learned potential proposes how the ions follow a strain or a field, and directions in which it slides are pinned. That can leave one cell's modulus a fifth too high. The moduli are Voigt's averages, an upper bound. Neighbours are counted within 1.32 times the cation's usual distance to its three nearest anions, and their means are over the cations. The mean bond length averages each kind of bond's median. The formation energy is from the elements' crystals and molecules, whose runs had their own cutoff and k-meshes, with no correction. The electrons' responses are plain r²SCAN's. The spectrum is of independent electrons on a finer mesh, with the empty bands raised by HSE06's shift. Tauc's line is fitted where α is 30,000 to 200,000 per cm, and no gap is given where it ends well below the cells' lowest transitions. The index is at 633 nm, from ε∞ in a finite field, with that spectrum's dispersion.", "check_against_measurements": {"summary": "Against measurements on dense films and bulk glasses of oxides and oxynitrides, this method's mean error, and its root-mean-square error in a change, were: density 1% low and 5% (45 cases); Young's modulus 18% low and 21% (29 cases); index 1% high and 3% (34 cases); dielectric constant κ 3% low and 37% (76 cases); Tauc gap 13% low and 23% (31 cases, and 1 with no value). Over amorphous materials of all sorts, they were 1% high and 2% for 50 bond lengths, and 1% high and 13% for 53 coordination numbers. No formation energy or thermal conductivity was compared.", "properties": {"density": {"bar": "met", "least_change_taken_as_resolved": "12%"}, "Young's modulus": {"bar": "missed, with an error in a change of 21% (23% among films), against a bar of 11% and 64% for predicting no change", "least_change_taken_as_resolved": "26%"}, "refractive index": {"bar": "missed, with an error in a change of 4.1% among films, against a bar of 3.5% and 19% for predicting no change", "least_change_taken_as_resolved": "7%"}, "dielectric constant κ": {"bar": "missed, with an error in a change of 37% (45% among films), against a bar of 15% and 90% for predicting no change", "least_change_taken_as_resolved": "57%"}, "Tauc gap": {"bar": "missed, with an error in a change of 23%, against a bar of 9% and 39% for predicting no change", "least_change_taken_as_resolved": "26%"}, "mean bond length": {"bar": "missed, with an error in a change of 2.7% among films, against a bar of 2% and 22% for predicting no change", "least_change_taken_as_resolved": "4%"}, "mean coordination number": {"bar": "missed, with an error in a change of 13% (15% among films), against a bar of 10% and 69% for predicting no change", "least_change_taken_as_resolved": "17%"}}}, "atoms_in_the_cell": {"O": 67, "Si": 7, "Ta": 6, "Ti": 10, "Y": 12}, "density_g_per_cm3": 4.913, "youngs_modulus_gpa": 100.118, "mean_coordination": 5.743, "mean_bond_length_angstrom": 2.063, "formation_energy_ev_per_atom": -3.36, "static_dielectric_constant": 20.624, "refractive_index": 2.014, "tauc_gap_ev": 4.435, "bulk_modulus_gpa": 82.536, "shear_modulus_gpa": 38.571, "electronic_dielectric_constant": 3.906, "hse06_gap_between_levels_at_gamma_ev": 4.193, "failures": [], "structure_from_the_learned_potential": {"cubic_cell_side_angstrom": 11.03, "positions_angstrom": {"O": [[10.042, 4.21, 10.68], [2.702, 7.215, 9.218], [6.011, 4.5, 4.997], [1.586, 1.423, 7.888], [3.579, 4.068, 6.522], [2.431, 2.674, 1.769], [7.055, 0.952, 8.467], [9.214, 3.424, 4.735], [0.934, 0.759, 2.768], [6.732, 0.187, 5.388], [7.496, 4.94, 2.549], [2.768, 4.958, 3.94], [6.817, 8.767, 4.604], [2.922, 6.505, 6.129], [2.966, 9.018, 7.198], [9.544, 0.246, 3.038], [4.838, 6.439, 8.082], [10.662, 10.285, 0.783], [8.111, 5.991, 11.012], [4.654, 10.24, 4.083], [8.843, 0.986, 0.465], [7.012, 10.676, 2.792], [5.575, 3.313, 8.486], [3.181, 7.535, 3.193], [5.256, 6.998, 5.342], [5.316, 3.342, 1.3], [6.194, 10.506, 0.269], [7.902, 3.239, 0.521], [4.315, 2.572, 3.901], [1.501, 7.56, 0.383], [0.34, 5.421, 4.809], [10.956, 9.16, 7.627], [4.946, 5.575, 2.733], [10.163, 10.502, 5.383], [9.437, 4.677, 7.012], [1.951, 10.29, 4.587], [0.882, 4.374, 7.165], [0.311, 1.523, 0.016], [9.305, 8.416, 10.548], [7.032, 2.361, 3.345], [5.706, 9.061, 7.454], [6.784, 5.367, 7.167], [10.27, 1.796, 6.575], [2.944, 9.989, 1.377], [1.077, 2.99, 4.772], [9.551, 8.001, 5.781], [1.297, 9.94, 10.182], [8.294, 9.762, 7.129], [8.416, 7.854, 2.484], [1.148, 5.393, 9.624], [4.519, 1.0, 1.573], [8.127, 6.153, 4.887], [4.734, 0.657, 7.235], [3.875, 1.262, 10.229], [8.027, 3.293, 9.083], [10.359, 5.578, 2.186], [4.643, 6.189, 10.739], [7.392, 7.214, 8.946], [4.181, 9.431, 9.851], [10.352, 0.388, 9.02], [2.535, 5.495, 1.53], [7.391, 2.69, 6.541], [10.091, 2.996, 2.061], [9.904, 6.446, 9.013], [10.58, 2.846, 8.839], [3.254, 3.952, 10.272], [0.323, 8.852, 2.887]], "Si": [[6.275, 10.208, 4.144], [3.39, 6.005, 2.858], [8.677, 7.104, 9.902], [9.792, 9.404, 6.574], [0.147, 0.028, 10.406], [0.017, 1.51, 7.997], [6.962, 2.529, 8.123]], "Ta": [[8.005, 4.5, 5.852], [8.881, 4.715, 1.324], [2.844, 5.827, 10.653], [5.633, 3.618, 3.261], [4.095, 8.317, 8.399], [4.88, 5.497, 6.405]], "Ti": [[6.259, 10.852, 7.223], [0.3, 10.414, 3.89], [10.769, 4.742, 8.811], [3.727, 2.616, 0.584], [9.269, 2.55, 10.336], [4.415, 10.705, 0.162], [1.374, 9.149, 1.121], [2.015, 5.054, 5.712], [10.796, 3.513, 5.839], [10.435, 1.244, 1.744]], "Y": [[3.145, 0.798, 3.262], [10.057, 7.097, 3.837], [3.402, 8.651, 5.045], [7.398, 7.758, 6.625], [3.55, 2.241, 8.171], [6.66, 6.889, 3.392], [8.581, 1.25, 4.854], [6.298, 5.296, 9.527], [0.954, 4.097, 2.795], [6.769, 1.41, 1.334], [8.502, 9.622, 1.279], [0.607, 7.994, 9.22]]}}, "structure_relaxed_by_dft": {"cubic_cell_side_angstrom": 10.964, "positions_angstrom": {"O": [[9.864, 4.093, 10.531], [2.656, 7.146, 9.076], [5.944, 4.526, 4.935], [1.594, 1.425, 7.832], [3.537, 4.058, 6.506], [2.412, 2.654, 1.82], [7.389, 1.232, 8.677], [9.165, 3.353, 4.664], [0.913, 0.814, 2.78], [6.731, 0.149, 5.555], [7.424, 4.899, 2.49], [2.764, 4.955, 3.936], [6.792, 8.704, 4.65], [2.832, 6.481, 6.129], [3.094, 9.096, 7.164], [9.509, 0.226, 2.85], [4.853, 6.468, 8.0], [10.668, 10.204, 0.737], [8.07, 5.974, 0.011], [4.611, 10.19, 4.172], [8.825, 1.009, 0.337], [7.024, 10.75, 3.001], [5.478, 3.372, 8.462], [3.062, 7.52, 3.102], [5.128, 6.999, 5.245], [5.235, 3.311, 1.267], [6.215, 10.386, 0.392], [7.702, 3.213, 0.409], [4.299, 2.574, 3.913], [1.519, 7.408, 0.357], [0.314, 5.388, 4.759], [0.095, 9.075, 7.439], [4.892, 5.589, 2.659], [10.001, 10.368, 5.241], [9.39, 4.635, 6.908], [1.879, 10.235, 4.569], [0.835, 4.276, 7.129], [0.604, 1.401, 0.009], [9.32, 8.365, 10.471], [6.987, 2.424, 3.312], [5.793, 9.103, 7.574], [6.745, 5.39, 7.063], [10.23, 1.671, 6.479], [2.911, 9.916, 1.429], [1.125, 2.978, 4.754], [9.453, 7.9, 5.801], [1.402, 9.735, 10.113], [8.356, 9.717, 7.23], [8.339, 7.867, 2.462], [1.05, 5.324, 9.524], [4.5, 0.968, 1.626], [8.069, 6.115, 4.787], [5.051, 0.798, 7.536], [3.854, 1.177, 10.215], [7.886, 3.677, 8.896], [10.27, 5.557, 2.12], [4.536, 6.138, 10.653], [7.31, 7.232, 8.94], [4.202, 9.257, 9.952], [10.419, 0.229, 8.939], [2.479, 5.395, 1.506], [7.27, 2.699, 6.463], [10.006, 2.981, 1.98], [9.778, 6.38, 8.908], [10.357, 2.7, 8.745], [3.158, 3.849, 10.179], [0.313, 8.768, 2.836]], "Si": [[6.227, 10.161, 4.287], [3.324, 5.984, 2.803], [8.618, 7.069, 9.858], [9.784, 9.324, 6.52], [0.312, 10.913, 10.304], [0.017, 1.41, 7.924], [6.89, 2.67, 8.054]], "Ta": [[7.944, 4.467, 5.747], [8.834, 4.625, 1.284], [2.735, 5.77, 10.546], [5.56, 3.656, 3.199], [4.113, 8.283, 8.396], [4.815, 5.495, 6.328]], "Ti": [[6.512, 10.816, 7.448], [0.26, 10.353, 3.802], [10.578, 4.637, 8.732], [3.653, 2.571, 0.579], [8.876, 2.495, 10.067], [4.399, 10.594, 0.25], [1.398, 9.003, 1.12], [1.945, 5.005, 5.697], [10.713, 3.393, 5.793], [10.468, 1.255, 1.581]], "Y": [[3.103, 0.827, 3.313], [9.964, 7.054, 3.799], [3.287, 8.583, 5.017], [7.349, 7.704, 6.641], [3.52, 2.276, 8.199], [6.599, 6.89, 3.339], [8.449, 1.187, 4.628], [6.245, 5.313, 9.491], [0.935, 4.077, 2.794], [6.708, 1.396, 1.358], [8.488, 9.609, 1.254], [0.566, 7.876, 9.113]]}}, "run_times": ["melt and quench on the learned potential PET-MAD-S 1.6 (with VASP's single points, to correct its pressure), 6 runs (100 to 103 atoms): 3,450 to 9,964 s each on 4 vCPUs (AMD EPYC, Intel Xeon).", "r²SCAN+rVV10 relaxation in VASP, 6 runs (100 to 103 atoms): 294 to 2,612 s each on 16 vCPUs (AMD EPYC, Intel Xeon).", "r²SCAN response to a field in VASP, 4 runs (100 to 103 atoms): 850 to 1,352 s each on 16 vCPUs (AMD EPYC, Intel Xeon).", "r²SCAN+rVV10 force constants in VASP, 4 runs (100 to 103 atoms): 490 to 930 s each on 16 vCPUs (AMD EPYC, Intel Xeon).", "r²SCAN+rVV10 elastic constants in VASP, 6 runs (100 to 103 atoms): 625 to 939 s each on 16 vCPUs (AMD EPYC, Intel Xeon).", "HSE06 levels in VASP, 4 runs (100 to 103 atoms): 167 to 465 s each on 16 vCPUs (AMD EPYC).", "r²SCAN optical spectrum in VASP, 4 runs (100 to 103 atoms): 505 to 1,549 s each on 16 vCPUs (AMD EPYC, Intel Xeon)."]}